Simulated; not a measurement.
{"material": "amorphous P₀.₇Ta₀.₃O₂.₅ on 3C-SiC", "family": "amorphous insulators on silicon, germanium and other cubic channels", "design": {"channel": "3C-SiC", "host": "P", "guest": "Ta", "share": 0.3, "nitrogen": 0}, "what": "one periodic stack of amorphous P₀.₇Ta₀.₃O₂.₅ and 3C-SiC(001), with two interfaces", "formula": "Ta7C60O80P17Si70", "method": "A stack is periodic, with two abrupt interfaces on 3C-SiC(001), and has no native oxide, interlayer, hydrogen or fixed charge. Both of the channel's faces end in Si. The insulator has just enough extra anions to take the electrons of the faces' cut bonds. The insulator was melted and quenched between the faces by the learned potential PET-MAD, with every mass set to 25 u, under restraints that keep the channel whole, its back bonds free of anions, the anions apart and the film unpolarised. Then r²SCAN relaxed it for up to about eight steps at one k-point, with the channel's inner planes held, and lined up the two sides by the potentials at their atoms. The insulator's edges are medians over 6 cells of the glass alone, which PET-MAD quenched and r²SCAN relaxed. They are from PBE0 with 1/ε∞ of exact exchange, in one snapshot of PET-MAD's zero-point and 300 K vibrations. The channel's edges are HSE06's at r²SCAN's lattice, with the valence edge raised as spin–orbit coupling raises r²SCAN's. The code is our DFT code, but for the channel's lattice and spin–orbit shift and the glass's ε∞, which are VASP's.", "check_against_measurements": {"summary": "This method failed its check, against internal photoemission from one group on 12 channels and photoemission from seven groups on silicon. Between channels, a change in the insulator's conduction edge over the channel's valence edge was 0.68 eV off (root mean square), where 0.5 was allowed and predicting no change gives 0.70. A change of insulator was 0.69 eV off for electrons, against 0.64, and 0.87 for holes, against 0.92. Without silica, both were about twice as far off as predicting no change. Against internal photoemission, the conduction edges of insulators other than silica lay 0.5 eV too low on silicon, on average, and 0.5 eV too high on germanium. Barriers for holes were 0.7 eV too high on average, and Al₂O₃'s and HfO₂'s on silicon 0.9 to 2.3 eV too high. Nine of the alloy channels weren't compared, SiGe among them. The channel's gap, which the barrier for electrons subtracts, is unchecked, as are the density, the permittivity and the bonds.", "properties": {}}, "caveats": ["The potential feels no long-range field, and it sets where the ions near the interface end up, and so the interface's dipole. Melting eight pairs again in r²SCAN moved their mean barriers by up to 0.7 eV, and the standard errors leave that out.", "A stack has a gap if r²SCAN gives it over 0.3 eV at its one k-point. The others are averaged in, and the mean is unsound if they are the majority.", "By our own rule, a cell is partly crystallised if its cations' strongest Bragg peak is over half a perfect crystal's. Glassy ones have 0.15 to 0.4 of it, and some lie between.", "The hybrid's gaps of these glasses can miss those of real films by about 2 eV either way. Silica's is 9.9 eV against a measured 8.9 (Afanas'ev and Stesmans, 2000)."], "this_stack": {"electron_barrier_ev": null, "hole_barrier_ev": null, "r2scan_gap_at_one_k_point_ev": 0.108}, "mean_of_all_stacks": {"electron_barrier_ev": null, "hole_barrier_ev": null, "percent_with_a_gap": 40.0}, "partly_crystallised": false, "strongest_bragg_peak_of_the_cations": 0.367, "mean_atom_of_the_channel_faces": {"bonds_to_insulator_anions": 2.05, "bonds_to_insulator_cations": 0.0, "bonds_along_the_face": 0.0, "share_with_under_four_bonds": 0.0}, "largest_force_left_ev_angstrom": 0.212, "quench_ps": 13.8, "structure_from_learned_potential": {"lattice_angstrom": [[8.708, 4.354, 0.0], [-4.354, 8.708, 0.0], [0.0, 0.0, 35.81]], "sites_fractional": [["Si", 0.0192, 0.0061, 0.3616], ["Si", 0.3043, 0.1026, 0.3629], ["Si", 0.1859, 0.3969, 0.3627], ["Si", 0.4694, 0.5067, 0.3693], ["Si", 0.3692, 0.8003, 0.3659], ["Si", 0.7363, 0.9033, 0.3684], ["Si", 0.5997, 0.199, 0.3643], ["Si", 0.8975, 0.299, 0.3635], ["Si", 0.8247, 0.5929, 0.3683], ["Si", 0.096, 0.6997, 0.3595], ["C", 0.2485, 0.2504, 0.3333], ["C", 0.3493, 0.9502, 0.3337], ["C", 0.4423, 0.6547, 0.3361], ["C", 0.5472, 0.3579, 0.3373], ["C", 0.654, 0.0443, 0.3364], ["C", 0.7531, 0.7448, 0.3377], ["C", 0.8509, 0.4497, 0.3337], ["C", 0.9537, 0.1525, 0.3331], ["C", 0.0537, 0.8529, 0.3312], ["C", 0.1455, 0.5469, 0.3318], ["Si", 0.1008, 0.2009, 0.3031], ["Si", 0.2023, 0.9011, 0.3025], ["Si", 0.2983, 0.5997, 0.3036], ["Si", 0.4005, 0.3025, 0.3047], ["Si", 0.5032, 0.9968, 0.305], ["Si", 0.5993, 0.7002, 0.3065], ["Si", 0.6974, 0.4032, 0.3052], ["Si", 0.8014, 0.0995, 0.3044], ["Si", 0.8993, 0.7993, 0.304], ["Si", 0.997, 0.4983, 0.3028], ["C", 0.15, 0.05, 0.2736], ["C", 0.45, 0.15, 0.2736], ["C", 0.35, 0.45, 0.2736], ["C", 0.65, 0.55, 0.2736], ["C", 0.55, 0.85, 0.2736], ["C", 0.85, 0.95, 0.2736], ["C", 0.75, 0.25, 0.2736], ["C", 0.05, 0.35, 0.2736], ["C", 0.95, 0.65, 0.2736], ["C", 0.25, 0.75, 0.2736], ["Si", 0.0, 0.0, 0.2432], ["Si", 0.3, 0.1, 0.2432], ["Si", 0.2, 0.4, 0.2432], ["Si", 0.5, 0.5, 0.2432], ["Si", 0.4, 0.8, 0.2432], ["Si", 0.7, 0.9, 0.2432], ["Si", 0.6, 0.2, 0.2432], ["Si", 0.9, 0.3, 0.2432], ["Si", 0.8, 0.6, 0.2432], ["Si", 0.1, 0.7, 0.2432], ["C", 0.25, 0.25, 0.2128], ["C", 0.35, 0.95, 0.2128], ["C", 0.45, 0.65, 0.2128], ["C", 0.55, 0.35, 0.2128], ["C", 0.65, 0.05, 0.2128], ["C", 0.75, 0.75, 0.2128], ["C", 0.85, 0.45, 0.2128], ["C", 0.95, 0.15, 0.2128], ["C", 0.05, 0.85, 0.2128], ["C", 0.15, 0.55, 0.2128], ["Si", 0.1, 0.2, 0.1824], ["Si", 0.2, 0.9, 0.1824], ["Si", 0.3, 0.6, 0.1824], ["Si", 0.4, 0.3, 0.1824], ["Si", 0.5, 1.0, 0.1824], ["Si", 0.6, 0.7, 0.1824], ["Si", 0.7, 0.4, 0.1824], ["Si", 0.8, 0.1, 0.1824], ["Si", 0.9, 0.8, 0.1824], ["Si", 1.0, 0.5, 0.1824], ["C", 0.15, 0.05, 0.152], ["C", 0.45, 0.15, 0.152], ["C", 0.35, 0.45, 0.152], ["C", 0.65, 0.55, 0.152], ["C", 0.55, 0.85, 0.152], ["C", 0.85, 0.95, 0.152], ["C", 0.75, 0.25, 0.152], ["C", 0.05, 0.35, 0.152], ["C", 0.95, 0.65, 0.152], ["C", 0.25, 0.75, 0.152], ["Si", 0.0, 0.0, 0.1216], ["Si", 0.3, 0.1, 0.1216], ["Si", 0.2, 0.4, 0.1216], ["Si", 0.5, 0.5, 0.1216], ["Si", 0.4, 0.8, 0.1216], ["Si", 0.7, 0.9, 0.1216], ["Si", 0.6, 0.2, 0.1216], ["Si", 0.9, 0.3, 0.1216], ["Si", 0.8, 0.6, 0.1216], ["Si", 0.1, 0.7, 0.1216], ["C", 0.25, 0.25, 0.0912], ["C", 0.35, 0.95, 0.0912], ["C", 0.45, 0.65, 0.0912], ["C", 0.55, 0.35, 0.0912], ["C", 0.65, 0.05, 0.0912], ["C", 0.75, 0.75, 0.0912], ["C", 0.85, 0.45, 0.0912], ["C", 0.95, 0.15, 0.0912], ["C", 0.05, 0.85, 0.0912], ["C", 0.15, 0.55, 0.0912], ["Si", 0.1017, 0.1981, 0.0624], ["Si", 0.1979, 0.8967, 0.0589], ["Si", 0.298, 0.603, 0.0594], ["Si", 0.3994, 0.3024, 0.062], ["Si", 0.4996, 0.9983, 0.0593], ["Si", 0.6007, 0.7055, 0.0582], ["Si", 0.6993, 0.4024, 0.0622], ["Si", 0.8002, 0.0992, 0.0611], ["Si", 0.8994, 0.7993, 0.0581], ["Si", 0.0002, 0.4995, 0.061], ["C", 0.1517, 0.0537, 0.0318], ["C", 0.4491, 0.1568, 0.0326], ["C", 0.3508, 0.4492, 0.0315], ["C", 0.6517, 0.5479, 0.0309], ["C", 0.5497, 0.8532, 0.0259], ["C", 0.8537, 0.9546, 0.0273], ["C", 0.7481, 0.2531, 0.0335], ["C", 0.0532, 0.3461, 0.0331], ["C", 0.9458, 0.6424, 0.0276], ["C", 0.2401, 0.7473, 0.0256], ["Si", 0.0061, 0.0268, 0.9984], ["Si", 0.3035, 0.103, 0.002], ["Si", 0.2044, 0.3863, 0.0025], ["Si", 0.5, 0.5024, 0.0015], ["Si", 0.3791, 0.7955, 0.9891], ["Si", 0.6911, 0.9375, 0.9965], ["Si", 0.5944, 0.2187, 0.0034], ["Si", 0.901, 0.2957, 0.0052], ["Si", 0.7998, 0.568, 0.9981], ["Si", 0.0952, 0.6653, 0.9941], ["O", 0.0939, 0.9725, 0.9632], ["O", 0.3882, 0.5912, 0.6531], ["P", 0.8303, 0.6297, 0.6014], ["O", 0.4445, 0.1648, 0.4991], ["O", 0.6295, 0.1424, 0.4444], ["O", 0.8042, 0.0767, 0.7064], ["O", 0.9544, 0.8985, 0.9068], ["O", 0.6498, 0.8448, 0.815], ["O", 0.1608, 0.0523, 0.3841], ["O", 0.195, 0.2362, 0.6855], ["O", 0.5778, 0.6857, 0.5409], ["O", 0.2837, 0.7717, 0.9481], ["O", 0.6921, 0.6751, 0.4606], ["O", 0.305, 0.8966, 0.7235], ["O", 0.0534, 0.5667, 0.826], ["O", 0.9656, 0.661, 0.3845], ["O", 0.3905, 0.8298, 0.8188], ["O", 0.7545, 0.6301, 0.9585], ["O", 0.9496, 0.7355, 0.6148], ["O", 0.3613, 0.1182, 0.8258], ["O", 0.1556, 0.5183, 0.9781], ["O", 0.7463, 0.881, 0.9574], ["O", 0.8593, 0.4252, 0.9804], ["O", 0.2065, 0.7331, 0.6246], ["P", 0.0881, 0.7883, 0.5965], ["O", 0.4125, 0.5072, 0.52], ["O", 0.9991, 0.8994, 0.6974], ["O", 0.8088, 0.0067, 0.8421], ["O", 0.2909, 0.5175, 0.5903], ["O", 0.9587, 0.194, 0.7539], ["Ta", 0.5456, 0.7925, 0.4438], ["O", 0.7881, 0.3346, 0.4601], ["O", 0.9013, 0.1033, 0.4498], ["P", 0.3292, 0.6355, 0.6121], ["O", 0.5506, 0.9364, 0.4793], ["O", 0.6761, 0.8593, 0.408], ["O", 0.1272, 0.7581, 0.8702], ["O", 0.8844, 0.9579, 0.3838], ["P", 0.9723, 0.0598, 0.6077], ["O", 0.323, 0.445, 0.3854], ["O", 0.0567, 0.1835, 0.6252], ["O", 0.712, 0.8081, 0.8816], ["O", 0.6954, 0.7254, 0.6041], ["O", 0.0431, 0.3479, 0.3843], ["Ta", 0.265, 0.9774, 0.8368], ["O", 0.9067, 0.0786, 0.5721], ["Ta", 0.6663, 0.4904, 0.4498], ["O", 0.5299, 0.6135, 0.8029], ["O", 0.5486, 0.3581, 0.9801], ["O", 0.5737, 0.4586, 0.5753], ["O", 0.9425, 0.1661, 0.9798], ["O", 0.0924, 0.0208, 0.8146], ["P", 0.5797, 0.7799, 0.5762], ["O", 0.4791, 0.4285, 0.4565], ["O", 0.5866, 0.9252, 0.5685], ["O", 0.7391, 0.1235, 0.7749], ["O", 0.5184, 0.7841, 0.6886], ["P", 0.4821, 0.6238, 0.6862], ["O", 0.8152, 0.5421, 0.6371], ["O", 0.2526, 0.2458, 0.9801], ["O", 0.6012, 0.5294, 0.6886], ["O", 0.7817, 0.5072, 0.4051], ["O", 0.3912, 0.6365, 0.7228], ["P", 0.9376, 0.0258, 0.6837], ["O", 0.5228, 0.8216, 0.7588], ["P", 0.4197, 0.8037, 0.726], ["O", 0.7139, 0.1297, 0.5027], ["O", 0.547, 0.5807, 0.4039], ["P", 0.518, 0.7614, 0.8017], ["P", 0.7814, 0.1773, 0.4629], ["O", 0.6816, 0.2792, 0.645], ["Ta", 0.7609, 0.3977, 0.6719], ["O", 0.2273, 0.7406, 0.3837], ["P", 0.0592, 0.2135, 0.6703], ["Ta", 0.1468, 0.8661, 0.9209], ["Ta", 0.8389, 0.7587, 0.9248], ["P", 0.7693, 0.8564, 0.8445], ["O", 0.3635, 0.9707, 0.9801], ["O", 0.6394, 0.0867, 0.9795], ["O", 0.4496, 0.1514, 0.3839], ["O", 0.9204, 0.623, 0.8883], ["O", 0.8731, 0.0171, 0.642], ["O", 0.8559, 0.5695, 0.5652], ["O", 0.2494, 0.9873, 0.8898], ["O", 0.2247, 0.4844, 0.4698], ["O", 0.9508, 0.3303, 0.6737], ["P", 0.5624, 0.5165, 0.5381], ["Ta", 0.9245, 0.1216, 0.8079], ["O", 0.8946, 0.7701, 0.8318], ["O", 0.4593, 0.6412, 0.9792], ["P", 0.3665, 0.5193, 0.4771], ["O", 0.428, 0.8563, 0.4049], ["O", 0.4104, 0.672, 0.4668], ["O", 0.7509, 0.2444, 0.3834], ["O", 0.0892, 0.9436, 0.6098], ["O", 0.1139, 0.7621, 0.5574], ["O", 0.7456, 0.3142, 0.7242], ["P", 0.8081, 0.1841, 0.7406], ["O", 0.9374, 0.2688, 0.8331], ["P", 0.0096, 0.6639, 0.8542], ["O", 0.6613, 0.4792, 0.5069], ["O", 0.4416, 0.7413, 0.5993], ["O", 0.0193, 0.7253, 0.956], ["P", 0.5651, 0.096, 0.4849]]}, "structure_after_r2scan": {"lattice_angstrom": [[8.708, 4.354, 0.0], [-4.354, 8.708, 0.0], [0.0, 0.0, 35.81]], "sites_fractional": [["Si", 0.0181, 0.0058, 0.3621], ["Si", 0.3038, 0.1024, 0.3632], ["Si", 0.1867, 0.397, 0.3629], ["Si", 0.471, 0.5044, 0.3691], ["Si", 0.3705, 0.7996, 0.3657], ["Si", 0.7362, 0.8994, 0.369], ["Si", 0.5999, 0.1976, 0.3645], ["Si", 0.8981, 0.2992, 0.3636], ["Si", 0.8259, 0.5922, 0.3685], ["Si", 0.097, 0.7001, 0.3599], ["C", 0.2485, 0.2503, 0.3335], ["C", 0.3492, 0.9499, 0.3339], ["C", 0.4437, 0.6537, 0.3362], ["C", 0.5476, 0.3566, 0.3372], ["C", 0.6538, 0.0423, 0.3368], ["C", 0.7538, 0.7435, 0.3376], ["C", 0.8513, 0.4495, 0.3337], ["C", 0.9536, 0.1522, 0.3332], ["C", 0.0533, 0.853, 0.3316], ["C", 0.1459, 0.5472, 0.3321], ["Si", 0.1008, 0.2009, 0.3034], ["Si", 0.2019, 0.901, 0.3028], ["Si", 0.2987, 0.5997, 0.3039], ["Si", 0.4004, 0.3021, 0.3049], ["Si", 0.5029, 0.9968, 0.3052], ["Si", 0.5999, 0.6999, 0.3066], ["Si", 0.6979, 0.4028, 0.3053], ["Si", 0.801, 0.0987, 0.3048], ["Si", 0.8995, 0.7992, 0.3043], ["Si", 0.9977, 0.4987, 0.303], ["C", 0.15, 0.05, 0.2736], ["C", 0.45, 0.15, 0.2736], ["C", 0.35, 0.45, 0.2736], ["C", 0.65, 0.55, 0.2736], ["C", 0.55, 0.85, 0.2736], ["C", 0.85, 0.95, 0.2736], ["C", 0.75, 0.25, 0.2736], ["C", 0.05, 0.35, 0.2736], ["C", 0.95, 0.65, 0.2736], ["C", 0.25, 0.75, 0.2736], ["Si", 0.0, 0.0, 0.2432], ["Si", 0.3, 0.1, 0.2432], ["Si", 0.2, 0.4, 0.2432], ["Si", 0.5, 0.5, 0.2432], ["Si", 0.4, 0.8, 0.2432], ["Si", 0.7, 0.9, 0.2432], ["Si", 0.6, 0.2, 0.2432], ["Si", 0.9, 0.3, 0.2432], ["Si", 0.8, 0.6, 0.2432], ["Si", 0.1, 0.7, 0.2432], ["C", 0.25, 0.25, 0.2128], ["C", 0.35, 0.95, 0.2128], ["C", 0.45, 0.65, 0.2128], ["C", 0.55, 0.35, 0.2128], ["C", 0.65, 0.05, 0.2128], ["C", 0.75, 0.75, 0.2128], ["C", 0.85, 0.45, 0.2128], ["C", 0.95, 0.15, 0.2128], ["C", 0.05, 0.85, 0.2128], ["C", 0.15, 0.55, 0.2128], ["Si", 0.1, 0.2, 0.1824], ["Si", 0.2, 0.9, 0.1824], ["Si", 0.3, 0.6, 0.1824], ["Si", 0.4, 0.3, 0.1824], ["Si", 0.5, 1.0, 0.1824], ["Si", 0.6, 0.7, 0.1824], ["Si", 0.7, 0.4, 0.1824], ["Si", 0.8, 0.1, 0.1824], ["Si", 0.9, 0.8, 0.1824], ["Si", 1.0, 0.5, 0.1824], ["C", 0.15, 0.05, 0.152], ["C", 0.45, 0.15, 0.152], ["C", 0.35, 0.45, 0.152], ["C", 0.65, 0.55, 0.152], ["C", 0.55, 0.85, 0.152], ["C", 0.85, 0.95, 0.152], ["C", 0.75, 0.25, 0.152], ["C", 0.05, 0.35, 0.152], ["C", 0.95, 0.65, 0.152], ["C", 0.25, 0.75, 0.152], ["Si", 0.0, 0.0, 0.1216], ["Si", 0.3, 0.1, 0.1216], ["Si", 0.2, 0.4, 0.1216], ["Si", 0.5, 0.5, 0.1216], ["Si", 0.4, 0.8, 0.1216], ["Si", 0.7, 0.9, 0.1216], ["Si", 0.6, 0.2, 0.1216], ["Si", 0.9, 0.3, 0.1216], ["Si", 0.8, 0.6, 0.1216], ["Si", 0.1, 0.7, 0.1216], ["C", 0.25, 0.25, 0.0912], ["C", 0.35, 0.95, 0.0912], ["C", 0.45, 0.65, 0.0912], ["C", 0.55, 0.35, 0.0912], ["C", 0.65, 0.05, 0.0912], ["C", 0.75, 0.75, 0.0912], ["C", 0.85, 0.45, 0.0912], ["C", 0.95, 0.15, 0.0912], ["C", 0.05, 0.85, 0.0912], ["C", 0.15, 0.55, 0.0912], ["Si", 0.1016, 0.1978, 0.0623], ["Si", 0.1967, 0.896, 0.0589], ["Si", 0.2959, 0.6013, 0.0592], ["Si", 0.399, 0.3025, 0.062], ["Si", 0.4997, 0.0038, 0.0608], ["Si", 0.6022, 0.7011, 0.0598], ["Si", 0.6996, 0.401, 0.0625], ["Si", 0.8009, 0.1001, 0.061], ["Si", 0.8995, 0.7989, 0.0583], ["Si", 0.9998, 0.4978, 0.0611], ["C", 0.1522, 0.0519, 0.0314], ["C", 0.45, 0.1562, 0.0322], ["C", 0.3488, 0.4488, 0.031], ["C", 0.649, 0.5474, 0.0315], ["C", 0.5785, 0.8639, 0.0317], ["C", 0.8565, 0.9547, 0.0271], ["C", 0.7484, 0.2529, 0.0331], ["C", 0.0529, 0.3449, 0.0327], ["C", 0.9408, 0.6407, 0.028], ["C", 0.2318, 0.744, 0.0251], ["Si", 0.0095, 0.0256, 0.9975], ["Si", 0.3053, 0.098, 0.0027], ["Si", 0.2033, 0.3832, 0.0023], ["Si", 0.4979, 0.5045, 0.0025], ["Si", 0.3459, 0.7817, 0.9842], ["Si", 0.6975, 0.9432, 0.9958], ["Si", 0.5949, 0.221, 0.0034], ["Si", 0.9013, 0.2952, 0.0049], ["Si", 0.7956, 0.5663, 0.9991], ["Si", 0.0836, 0.6594, 0.9939], ["O", 0.0933, 0.9651, 0.962], ["O", 0.3407, 0.564, 0.6564], ["P", 0.8384, 0.6323, 0.6021], ["O", 0.4391, 0.1493, 0.4942], ["O", 0.6367, 0.1248, 0.4429], ["O", 0.8142, 0.1086, 0.7129], ["O", 0.943, 0.8904, 0.9054], ["O", 0.6541, 0.8095, 0.8124], ["O", 0.1601, 0.0522, 0.3842], ["O", 0.2031, 0.2582, 0.6789], ["O", 0.5784, 0.665, 0.5434], ["O", 0.2721, 0.7608, 0.9438], ["O", 0.6922, 0.6625, 0.4625], ["O", 0.2532, 0.789, 0.7486], ["O", 0.0398, 0.5343, 0.8302], ["O", 0.9662, 0.6615, 0.3846], ["O", 0.4066, 0.8816, 0.8172], ["O", 0.7432, 0.6286, 0.9598], ["O", 0.9646, 0.7294, 0.6157], ["O", 0.3472, 0.1681, 0.8334], ["O", 0.153, 0.516, 0.978], ["O", 0.7409, 0.8802, 0.9565], ["O", 0.8576, 0.4259, 0.9806], ["O", 0.2235, 0.7446, 0.6207], ["P", 0.0946, 0.7967, 0.5956], ["O", 0.4159, 0.4893, 0.5195], ["O", 0.0301, 0.9573, 0.7188], ["O", 0.8042, 0.9885, 0.8378], ["O", 0.2695, 0.5125, 0.5889], ["O", 0.9532, 0.2361, 0.7618], ["Ta", 0.5469, 0.7762, 0.443], ["O", 0.7922, 0.3195, 0.4599], ["O", 0.9063, 0.0862, 0.4538], ["P", 0.323, 0.6181, 0.6128], ["O", 0.5531, 0.9206, 0.4787], ["O", 0.6826, 0.842, 0.4083], ["O", 0.1158, 0.7296, 0.8734], ["O", 0.8823, 0.9604, 0.3842], ["P", 0.9579, 0.0449, 0.6165], ["O", 0.3243, 0.4446, 0.3854], ["O", 0.0273, 0.1871, 0.6273], ["O", 0.7071, 0.8004, 0.8804], ["O", 0.7146, 0.7409, 0.6001], ["O", 0.0437, 0.3479, 0.3843], ["Ta", 0.2664, 0.0133, 0.8356], ["O", 0.8617, 0.0395, 0.5861], ["Ta", 0.6736, 0.4788, 0.4499], ["O", 0.4734, 0.6376, 0.8376], ["O", 0.5476, 0.3616, 0.9806], ["O", 0.5717, 0.4312, 0.5748], ["O", 0.9442, 0.1651, 0.9796], ["O", 0.0901, 0.0416, 0.8143], ["P", 0.5727, 0.7586, 0.5783], ["O", 0.4876, 0.4142, 0.456], ["O", 0.5332, 0.8997, 0.5727], ["O", 0.7314, 0.1573, 0.779], ["O", 0.4578, 0.7404, 0.7002], ["P", 0.4435, 0.5818, 0.6882], ["O", 0.8071, 0.5589, 0.6398], ["O", 0.2541, 0.2407, 0.9805], ["O", 0.5758, 0.5096, 0.6836], ["O", 0.7869, 0.5047, 0.4056], ["O", 0.3645, 0.5517, 0.7265], ["P", 0.9564, 0.0537, 0.6952], ["O", 0.4958, 0.7154, 0.769], ["P", 0.3763, 0.7134, 0.7398], ["O", 0.7072, 0.1189, 0.5027], ["O", 0.5508, 0.5729, 0.4044], ["P", 0.4983, 0.7537, 0.8134], ["P", 0.7841, 0.1624, 0.4637], ["O", 0.7073, 0.2712, 0.6471], ["Ta", 0.7617, 0.4069, 0.6725], ["O", 0.2287, 0.741, 0.3838], ["P", 0.0593, 0.2363, 0.6701], ["Ta", 0.132, 0.8595, 0.9172], ["Ta", 0.8262, 0.7491, 0.9247], ["P", 0.7683, 0.8387, 0.8426], ["O", 0.3691, 0.9531, 0.984], ["O", 0.6387, 0.0889, 0.9791], ["O", 0.4493, 0.151, 0.3839], ["O", 0.9017, 0.6075, 0.8897], ["O", 0.8972, 0.9956, 0.6565], ["O", 0.8655, 0.5526, 0.569], ["O", 0.2334, 0.9842, 0.8876], ["O", 0.2311, 0.4614, 0.4691], ["O", 0.9581, 0.3571, 0.677], ["P", 0.5648, 0.4948, 0.5381], ["Ta", 0.915, 0.1338, 0.8118], ["O", 0.8964, 0.7519, 0.8325], ["O", 0.4593, 0.6537, 0.9825], ["P", 0.3715, 0.5017, 0.4763], ["O", 0.434, 0.8512, 0.4046], ["O", 0.4105, 0.6556, 0.4664], ["O", 0.7509, 0.2451, 0.3833], ["O", 0.09, 0.9478, 0.613], ["O", 0.1096, 0.782, 0.5558], ["O", 0.7448, 0.3461, 0.7275], ["P", 0.8069, 0.2196, 0.7459], ["O", 0.9174, 0.2578, 0.8452], ["P", 0.998, 0.6395, 0.8563], ["O", 0.6675, 0.4631, 0.5075], ["O", 0.4701, 0.6812, 0.6083], ["O", 0.0083, 0.7203, 0.9555], ["P", 0.5632, 0.0811, 0.4824]]}, "definitions": "The barrier for holes is the channel's valence edge less the insulator's, and that for electrons is the insulator's conduction edge less the channel's. By our own rule, the glass's valence edge passes over one filled level for every 20 anions, which in oxides usually puts it 0.2 to 0.7 eV under the highest, and with nitrogen can put it further. Its conduction edge passes over up to as many empty levels that are spread over fewer than ten atoms.", "notes_on_the_results": {"why_null": "Most of this design's stacks have no gap, so charge can cross their interfaces and pin the line-up. The mean barriers are left null, as are those of each stack with no gap."}, "run_times": ["r²SCAN and HSE06 on the channel's crystal in our DFT code (8 atoms): 9 s on 16 vCPUs (AMD EPYC).", "melt, quench and vibrations of the glass with PET-MAD, 6 runs (105 atoms): 1,469 to 3,062 s each on 4 vCPUs (AMD EPYC, Intel Xeon).", "r²SCAN relaxation of the glass in our DFT code, 6 runs (105 atoms): 200 to 850 s each on 16 vCPUs (AMD EPYC, Intel Xeon).", "levels of the glass in our DFT code, once with HSE06 and twice with dielectric-dependent PBE0, 6 runs (105 atoms): 244 to 574 s each on 16 vCPUs (AMD EPYC, Intel Xeon).", "melt and quench of the insulator on the channel with PET-MAD, 10 runs (234 atoms): 765 to 1,192 s each on 16 vCPUs (AMD EPYC).", "r²SCAN relaxation of the stack in our DFT code, 10 runs (234 atoms): 120 to 383 s each on 16 vCPUs (AMD EPYC, Intel Xeon)."]}